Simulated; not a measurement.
{"formula": "Ti3GeC2", "space_group": "P6_3/mmc", "property": "relaxed structure and ground state", "method": {"name": "vdW-DF2", "program": "VASP 6.6.1", "in_general": "The crystal is relaxed with density functional theory in VASP, a plane-wave PAW code, using vdW-DF2, a nonlocal van der Waals functional, with spin. DFT starts from a learned potential's guess (PET-MAD or PET-OMat) where that lies near the starting structure, and from the starting structure too where the guess goes far. A few collinear magnetic orders are tried wherever a moment survives, and the relaxation keeps the starting symmetry unless such an order lowers it. All this is at 0 K, for perfectly ordered crystals, without zero-point energy, spin–orbit coupling or a Hubbard U. VASP gives the energies, forces and stresses, and our own optimiser moves the atoms and the cell, with the stress corrected for the finite cutoff."}, "values": {"volume_Å3_per_atom": 13.11, "density_g_per_cm3": 5.07, "formation_energy_eV_per_atom": -0.732, "band_gap_eV": 0.0, "magnetic_order": "none"}, "structure": {"cell": {"a": 3.163, "c": 18.157}, "sites": [["Ti", "2a", 0, 0, 0], ["Ti", "4f", "1/3", "2/3", 0.1318], ["Ge", "2b", 0, 0, 0.25], ["C", "4f", "1/3", "2/3", 0.5721]], "relaxed_in": "vdW-DF2", "starting_structure": "a calculated one from the Materials Project", "before_relaxation": {"space_group": "P6_3/mmc", "cell": {"a": 3.092, "c": 17.814}, "sites": [["Ti", "2a", 0, 0, 0], ["Ti", "4f", "1/3", "2/3", 0.133], ["Ge", "2b", 0, 0, 0.25], ["C", "4f", "1/3", "2/3", 0.572]]}}, "notes_on_the_results": {"notes": ["Relaxed Ti₃GeC₂: space group P6_3/mmc, 12 atoms in the primitive cell, 13.11 Å³ per atom, 5.07 g/cm³", "Neighbours: Ti1 has 6 C at 2.25 Å and 12 Ti (6 at 3.01 and 6 at 3.16 Å) [TiC₆ octahedron]. Ti2 has 3 C at 2.12 Å, 3 Ge at 2.82 Å and 9 Ti (3 at 3.01 and 6 at 3.16 Å). Ge has 6 Ti at 2.82 Å. C has 6 Ti (3 at 2.12 and 3 at 2.25 Å) [CTi₆ octahedron, angles 87 to 96°]. The shortest Ge–Ge distance is 3.16 Å.", "Formation energy: −0.732 eV per atom, from hcp Ti (space group P6_3/mmc), Ge (space group Fd-3m) and graphite (space group P6_3/mmc).", "Magnetism: no moments. No lower state came from starting with parallel spins.", "Band gap (vdW-DF2): none, so it is a metal. The density of states at the Fermi level, averaged over about 0.1 eV, is 0.35 per eV per atom."]}, "run_times": {"this_calculation": ["VASP, vdW-DF2 single point, 4 runs (12 atoms): from 82 s (36 k-points, spin-polarised, light settings) to 2.3 min (507 k-points) on 16 vCPUs, summing to 6.8 min.", "The learned potential PET-OMat, finite-difference Hessian to precondition DFT's relaxation, 2 runs (12 atoms): 7 to 9 s each on 4 vCPUs (Intel Xeon).", "VASP, vdW-DF2 relaxation, 2 runs (12 atoms): 3.8 min (507 k-points, 3 steps) and 5.9 min (200 k-points, 4 steps) on 16 vCPUs (AMD EPYC).", "VASP, vdW-DF2 single point with band energies (12 atoms, 441 k-points, bands at 90 k-points): 3.6 min on 16 vCPUs (Intel Xeon).", "Together these used 5.4 vCPU-hours."]}}